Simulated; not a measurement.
{"material": "amorphous SiO₂/largely crystalline HfO₂ with an oxide layer of 75% Li and 25% Na", "family": "dipole layers between amorphous silica and largely crystalline hafnia", "design": {"dopant": "Li", "codopant": "Na", "share": 25}, "added_cations_1e14_per_cm2": {"Li": 5.44, "Na": 1.81}, "method": "Learned potentials made this structure. NEP89 quenched the two films, and PET-MAD relaxed them, and then, with every mass set to 25 u, melted the middle of the stack at 5000 K, held it at 3200 K for 4.5 ps, cooled it to 1400 K in 9 ps and then to 100 K, and relaxed it. r²SCAN at 500 eV (PAW, Γ point, dipole correction) then relaxed it for up to 12 steps, towards 0.12 eV/Å. Atoms tagged 0 stayed where the potentials put them, and those tagged 2 moved as one body. The undoped stacks' and crystalline oxides' values were calculated beforehand in the DFT code, with the same PAW files. A threshold shift is the vacuum step of a blank, which is the same stack with a layer of HfO₂, less this stack's.", "check_against_measurements": "This method missed its check: for six elements, differences between mean shifts were 0.32 V off, where 0.25 was allowed and predicting no change gives 0.44. That supports a large change's direction, and not its size. The other quantities are unchecked. No measured shift was compared for Li. No measured shift was compared for Na.", "limits": "There is no silicon channel, gate metal or fixed charge, and the layer was put at the interface by hand. The potentials have no explicit long-range electrostatics. PET-MAD's energies favour large dipoles more than r²SCAN's do, so it probably exaggerates differences between layers. The slab's free faces can set its gap. The melt's height is fixed by an assumed volume for each oxide, which the added thickness mostly repeats.", "note": "This is one small glass. Its step scatters from glass to glass by 0.6 to 1.2 V, depending on the layer, so only the mean of many is a prediction. A state's shares are as the DFT code divides it among the atoms, and another division would give other shares.", "zero_of_the_shifts": "The blank only adds HfO₂ to HfO₂, which should shift nothing, yet its vacuum step lies 0.26 ± 0.05 V from that of the stack with no layer, for an unknown cause. So the zero of these shifts is unsure by about that much, and those from the blank were mostly more negative than the measured ones.", "threshold_shift_of_all_cells_V": {"mean": -1.028, "standard_error": 0.078, "cells": 127, "mean_from_the_stack_with_no_layer": -0.762}, "r2SCAN": {"vacuum_step_hafnia_less_silica_eV": -1.504, "slab_gap_eV": 4.228, "highest_filled_state_shares": {"Si": 0.02, "O": 0.94, "Hf": 0.02, "Li": 0.02, "Na": 0.0}, "lowest_empty_state_shares": {"Si": 0.0, "O": 0.4, "Hf": 0.6, "Li": 0.0, "Na": 0.0}, "threshold_shift_V": -0.428, "largest_force_left_eV_per_angstrom": 0.187, "dopants": {"Li": {"effective_coordination_number": 2.81, "oxygen_bond_angstrom": 1.924, "share_of_its_oxygens_on_Si": 0.77, "share_of_its_oxygens_on_Hf": 0.23}, "Na": {"effective_coordination_number": 4.26, "oxygen_bond_angstrom": 2.394, "share_of_its_oxygens_on_Si": 0.89, "share_of_its_oxygens_on_Hf": 0.33}}, "Si_O_Si_bridges": 42, "oxygens_on_one_Si": 12, "O_O_bonds": 0}, "structure_from_the_learned_potentials": {"cell_angstrom": [10.5, 10.5, 28.0], "elements": "Si O O O O Si Si O O O Si O Si O O Si Si O Si Si O O O O O O O Si O O Si O O O O O O O Si O Si Si O O Si O Si O O O O Si O O O O Si O O O Si O O Si O O Si O O Si Si Si O Hf Hf O O O O O O O O Hf O Hf O O O O O Hf O Hf O Hf O O O O O Hf Hf O O Hf Hf O O O O O Hf Hf O O O O Hf Hf O O O O Hf Hf O O O O Hf Hf O O Hf Hf O Hf Hf O O O Hf O Li Li O Na O Li O O Li Li Na Li", "tags": "000001011011011100101010101100101100001101100101011011011110000110100100221222121111112221212121122121112212111222111122122112111222222112212211111111111111", "positions_angstrom": [[2.89, 8.423, 6.006], [7.888, 6.806, 6.354], [8.286, 2.009, 7.332], [9.665, 8.575, 5.858], [4.387, 8.602, 5.43], [0.104, 2.077, 14.535], [6.776, 9.222, 8.887], [4.316, 3.831, 9.708], [3.584, 4.712, 13.253], [8.072, 8.752, 8.023], [0.294, 10.242, 12.609], [0.838, 4.721, 12.872], [1.938, 3.24, 7.072], [7.129, 0.197, 9.405], [8.774, 4.851, 11.871], [10.002, 3.956, 12.307], [1.843, 8.073, 8.547], [3.144, 2.26, 6.593], [9.179, 7.918, 13.12], [1.388, 6.0, 6.547], [5.913, 2.038, 10.807], [4.971, 0.527, 5.84], [1.616, 9.28, 12.493], [1.742, 9.541, 5.648], [9.65, 3.03, 13.62], [8.966, 5.626, 8.542], [0.022, 3.012, 11.001], [4.468, 0.466, 15.104], [0.643, 9.047, 8.005], [0.4, 2.81, 6.768], [9.992, 1.587, 10.416], [2.182, 4.626, 6.31], [5.097, 8.126, 12.409], [9.65, 1.397, 15.637], [7.006, 9.18, 5.595], [5.868, 2.868, 6.285], [1.496, 6.551, 8.079], [10.315, 5.756, 6.25], [1.413, 7.851, 11.737], [6.454, 8.284, 10.146], [8.16, 8.385, 6.429], [7.066, 0.875, 10.849], [6.756, 10.224, 11.937], [10.125, 0.452, 6.378], [8.85, 5.644, 6.918], [8.454, 1.666, 10.948], [0.329, 9.528, 6.468], [1.81, 8.032, 10.16], [4.987, 1.571, 8.344], [0.073, 0.24, 11.096], [2.402, 6.829, 12.481], [9.874, 1.693, 7.349], [2.756, 2.277, 11.102], [9.537, 9.502, 13.281], [2.157, 7.042, 5.57], [7.736, 7.759, 12.39], [6.448, 8.591, 11.778], [2.26, 4.913, 10.784], [10.36, 7.424, 12.047], [5.635, 9.435, 7.76], [4.702, 1.822, 6.751], [6.578, 3.609, 8.646], [3.113, 8.473, 7.622], [2.318, 5.17, 12.411], [0.736, 0.986, 13.481], [1.97, 3.516, 8.657], [2.76, 3.502, 10.118], [10.328, 1.296, 8.834], [8.047, 4.34, 6.454], [5.427, 2.735, 9.4], [7.188, 3.207, 7.176], [5.518, 9.542, 6.147], [3.538, 2.137, 20.742], [0.037, 0.666, 22.135], [1.775, 7.377, 17.348], [7.033, 2.136, 20.747], [5.282, 4.624, 22.512], [5.288, 7.065, 22.563], [0.193, 6.196, 16.8], [5.289, 9.873, 22.508], [0.049, 3.33, 17.147], [0.107, 8.769, 16.858], [8.786, 8.789, 18.838], [3.522, 10.067, 18.362], [5.078, 9.471, 15.317], [0.021, 4.858, 18.402], [0.034, 4.664, 20.555], [0.032, 7.388, 20.75], [0.042, 9.915, 20.551], [1.691, 0.728, 18.19], [1.79, 9.87, 22.506], [5.126, 7.63, 16.427], [3.535, 4.665, 20.556], [3.616, 4.948, 18.373], [0.035, 2.139, 20.749], [6.991, 4.85, 18.472], [1.773, 8.748, 18.955], [3.535, 7.385, 20.752], [8.783, 4.624, 22.511], [9.037, 7.255, 14.601], [7.04, 7.383, 20.744], [1.981, 2.407, 17.055], [9.027, 7.512, 16.675], [5.433, 6.044, 18.026], [1.789, 1.812, 22.559], [3.538, 0.666, 22.133], [5.437, 2.172, 17.183], [8.781, 7.068, 22.57], [9.237, 0.922, 18.571], [5.472, 1.76, 15.191], [8.766, 3.608, 18.938], [3.541, 9.91, 20.552], [7.036, 5.918, 22.139], [8.784, 3.254, 21.037], [5.292, 3.563, 18.915], [3.257, 6.158, 16.685], [3.711, 3.502, 16.901], [7.06, 3.519, 16.936], [7.034, 0.668, 22.138], [8.785, 8.504, 21.035], [7.137, 0.896, 17.152], [1.783, 4.62, 22.511], [8.789, 9.877, 22.503], [8.579, 6.02, 18.014], [8.733, 2.232, 17.22], [1.785, 8.501, 21.035], [5.162, 0.751, 18.61], [5.243, 8.754, 18.826], [1.808, 6.029, 18.814], [5.283, 1.817, 22.565], [5.284, 3.256, 21.037], [5.288, 8.502, 21.036], [1.779, 7.062, 22.565], [7.036, 9.914, 20.554], [0.031, 5.916, 22.14], [6.948, 9.818, 18.391], [1.901, 3.544, 18.825], [1.786, 3.254, 21.035], [3.532, 5.916, 22.142], [3.323, 8.662, 16.941], [8.783, 1.816, 22.564], [7.036, 4.661, 20.556], [0.05, 9.999, 18.497], [3.604, 0.871, 16.554], [0.25, 5.368, 9.226], [3.943, 5.041, 15.183], [1.488, 2.632, 15.145], [4.6, 2.59, 12.862], [5.39, 6.448, 14.955], [2.455, 1.267, 12.583], [7.11, 8.302, 16.884], [3.683, 0.552, 13.722], [4.498, 6.588, 13.257], [3.986, 9.285, 13.271], [7.387, 5.65, 13.738], [8.136, 5.166, 10.11]]}, "structure_after_r2SCAN": {"cell_angstrom": [10.5, 10.5, 28.0], "elements": "Si O O O O Si Si O O O Si O Si O O Si Si O Si Si O O O O O O O Si O O Si O O O O O O O Si O Si Si O O Si O Si O O O O Si O O O O Si O O O Si O O Si O O Si O O Si Si Si O Hf Hf O O O O O O O O Hf O Hf O O O O O Hf O Hf O Hf O O O O O Hf Hf O O Hf Hf O O O O O Hf Hf O O O O Hf Hf O O O O Hf Hf O O O O Hf Hf O O Hf Hf O Hf Hf O O O Hf O Li Li O Na O Li O O Li Li Na Li", "tags": "000001011011011100101010101100101100001101100101011011011110000110100100221222121111112221212121122121112212111222111122122112111222222112212211111111111111", "positions_angstrom": [[2.89, 8.423, 6.006], [7.888, 6.806, 6.354], [8.286, 2.009, 7.332], [9.665, 8.575, 5.858], [4.387, 8.602, 5.43], [0.433, 2.113, 14.454], [6.776, 9.222, 8.887], [4.327, 3.858, 9.685], [3.683, 4.842, 13.12], [8.072, 8.752, 8.023], [0.4, 10.279, 12.524], [0.877, 4.735, 12.839], [1.938, 3.24, 7.072], [7.145, 0.202, 9.391], [8.768, 4.838, 11.991], [10.03, 3.955, 12.34], [1.843, 8.073, 8.547], [3.144, 2.26, 6.593], [9.165, 8.027, 12.954], [1.388, 6.0, 6.547], [5.963, 2.08, 10.772], [4.971, 0.527, 5.84], [1.668, 9.26, 12.455], [1.742, 9.541, 5.648], [9.785, 2.964, 13.67], [8.966, 5.626, 8.542], [0.01, 3.068, 10.988], [4.814, 0.824, 14.707], [0.643, 9.047, 8.005], [0.4, 2.81, 6.768], [10.036, 1.622, 10.404], [2.182, 4.626, 6.31], [4.976, 8.339, 12.306], [10.372, 1.457, 15.824], [7.006, 9.18, 5.595], [5.868, 2.868, 6.285], [1.496, 6.551, 8.079], [10.315, 5.756, 6.25], [1.397, 7.856, 11.68], [6.425, 8.298, 10.135], [8.16, 8.385, 6.429], [7.1, 0.902, 10.823], [6.758, 10.283, 11.921], [10.125, 0.452, 6.378], [8.85, 5.644, 6.918], [8.513, 1.63, 10.971], [0.329, 9.528, 6.468], [1.877, 8.052, 10.144], [4.987, 1.571, 8.344], [0.239, 0.321, 11.036], [2.347, 6.862, 12.483], [9.874, 1.693, 7.349], [2.749, 2.406, 11.14], [9.561, 9.606, 13.101], [2.157, 7.042, 5.57], [7.687, 7.836, 12.323], [6.395, 8.681, 11.746], [2.256, 5.006, 10.719], [10.318, 7.496, 11.87], [5.635, 9.435, 7.76], [4.702, 1.822, 6.751], [6.578, 3.609, 8.646], [3.113, 8.473, 7.622], [2.343, 5.222, 12.356], [0.905, 0.938, 13.46], [1.97, 3.516, 8.657], [2.766, 3.576, 10.101], [10.328, 1.296, 8.834], [8.047, 4.34, 6.454], [5.428, 2.748, 9.38], [7.188, 3.207, 7.176], [5.518, 9.542, 6.147], [3.91, 2.643, 20.229], [0.409, 1.172, 21.622], [2.114, 7.878, 16.901], [7.405, 2.642, 20.234], [5.654, 5.13, 21.999], [5.66, 7.571, 22.05], [0.553, 6.668, 16.374], [5.661, 10.379, 21.995], [0.403, 3.812, 16.623], [0.481, 9.238, 16.376], [9.206, 9.243, 18.307], [3.919, 10.54, 17.88], [5.6, 9.982, 15.112], [0.406, 5.344, 17.909], [0.406, 5.17, 20.042], [0.404, 7.894, 20.237], [0.414, 10.421, 20.038], [2.075, 1.265, 17.826], [2.162, 10.376, 21.993], [5.493, 8.092, 16.034], [3.906, 5.171, 20.044], [3.952, 5.436, 17.899], [0.407, 2.645, 20.236], [7.327, 5.337, 17.984], [2.102, 9.286, 18.445], [3.907, 7.891, 20.239], [9.155, 5.13, 21.998], [9.155, 7.388, 14.428], [7.411, 7.89, 20.231], [2.349, 2.851, 16.61], [9.365, 7.985, 16.393], [5.783, 6.541, 17.62], [2.161, 2.318, 22.046], [3.91, 1.172, 21.62], [5.813, 2.66, 16.647], [9.153, 7.574, 22.057], [9.314, 1.311, 18.273], [5.714, 2.209, 14.658], [9.127, 4.057, 18.444], [3.913, 10.416, 20.039], [7.408, 6.424, 21.626], [9.156, 3.76, 20.524], [5.665, 4.037, 18.398], [3.578, 6.615, 16.262], [4.056, 3.978, 16.406], [7.447, 4.028, 16.416], [7.406, 1.174, 21.625], [9.157, 9.01, 20.522], [7.512, 1.417, 16.535], [2.155, 5.126, 21.998], [9.161, 10.383, 21.99], [8.97, 6.474, 17.682], [9.086, 2.692, 16.889], [2.156, 9.007, 20.522], [5.589, 1.253, 18.089], [5.615, 9.27, 18.334], [2.162, 6.537, 18.382], [5.655, 2.323, 22.052], [5.656, 3.762, 20.524], [5.66, 9.008, 20.523], [2.151, 7.568, 22.052], [7.408, 10.42, 20.041], [0.402, 6.422, 21.627], [7.345, 10.379, 17.87], [2.252, 4.051, 18.32], [2.158, 3.76, 20.522], [3.904, 6.422, 21.629], [3.677, 9.126, 16.466], [9.155, 2.323, 22.051], [7.408, 5.168, 20.043], [0.384, 10.585, 17.921], [3.954, 1.33, 16.136], [0.274, 5.327, 9.194], [4.229, 5.342, 14.933], [1.867, 2.812, 14.667], [4.799, 2.891, 12.611], [5.701, 6.771, 14.66], [2.528, 1.758, 12.814], [7.47, 8.758, 16.494], [3.904, 0.745, 13.421], [4.566, 6.766, 13.088], [3.706, 9.602, 12.681], [7.552, 5.645, 13.865], [8.193, 5.337, 10.202]]}, "run_times": ["melt and quench of 2 cells with the learned potential PET-MAD, 64 runs (156 atoms): 2,222 to 4,991 s each on 4 vCPUs (AMD EPYC, Intel Xeon).", "r²SCAN relaxation, 127 runs (156 atoms): 95 to 758 s each on 16 vCPUs (AMD EPYC, Intel Xeon).", "HSE06 single point, 4 runs (156 atoms): 324 to 595 s each on 16 vCPUs (AMD EPYC, Intel Xeon)."]}